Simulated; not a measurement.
{"property": "core-level binding energies and their shifts (XPS)", "surface": "dried amorphous SiO₂, with strained, exposed Si and 1.4 free OH per nm²", "species": "ZrCl4 (zirconium tetrachloride), after a reaction on the surface. It is split into Cl3Zr (bonded to the surface's O) and Cl (bonded to the surface's Si). Within the adsorbate 1 Zr–Cl bond opened. Within the slab 1 Si–O bond opened.", "series": ["Core levels of the products of the adsorption of compounds of Zr on dried amorphous SiO₂, with strained, exposed Si and 1.4 free OH per nm², changing the ligands", "Core levels of the products of the adsorption of the compounds MCl4 on dried amorphous SiO₂, with strained, exposed Si and 1.4 free OH per nm², changing the central atom M", "Core levels of the products of the adsorption of ZrCl4 on amorphous SiO₂, changing how the surface is ended"], "slab": "The slab was cut from a glass that the learned potential PET-MAD-S 1.6 quenched from the melt, and that r²SCAN+rVV10 relaxed to zero stress. Its lower part is held, and the cut bonds there are capped with H or OH. That potential chose which silanols to condense, and annealed the top, and r²SCAN+rVV10 then chose among several forms. Here its cell has 58 O, 29 Si, 8 H, Zr and 4 Cl in all, on 1.45 nm², which makes 0.69 of the added species per nm². This is one patch of 1.5 nm² of one glass, whose sites differ from each other and from other patches'. It has strained small rings, and hollows about 5 Å deep. Its two silanols are a vicinal pair, with no hydrogen bond. One top Si is strongly flattened, and may be unusually reactive. The clean face is metastable, as a rearranged form of a slab of 95 atoms lies about 2.4 eV lower in r²SCAN+rVV10.", "definition": "A binding energy is the energy that takes one electron out of that atom's core shell, with the other electrons relaxed and the nuclei held, as in the main line of an X-ray photoelectron spectrum (XPS). It counts from the clean face's vacuum level, with the substrate's own lines held where they are on the clean face, as spectra are aligned in practice. A measured spectrum counts from the sample's Fermi level, and so lies several eV lower, so it's the distances between the lines here, the substrate's included, that compare with one. A shift is this line less the other, so that a positive one is a higher binding energy. Its initial-state part is the change in the depth of the shell's Kohn–Sham level without a hole, and its final-state part is the rest, which is negative where the hole is better screened. Satellites, multiplets and vibrations are left out.", "method": "Plane-wave PAW DFT in VASP 6.6.1, in r²SCAN, HSE06 and PBEsol, all on that one structure, with a cutoff of 450 eV, real-space projectors, Gaussian smearing of 0.05 eV, the Γ point, and the Coulomb kernel cut off across the vacuum. The PAW files are O, Si_GW, H, Zr_sv and Cl_GW. Each energy is the difference of two self-consistent total energies, with and without the hole (ΔSCF). The hole is spherical and has no spin, and the rest of the core is frozen. The runs have no spin. The electron leaves the slab. Our own classical correction turns the thin slab, with a hole in every cell, into a thick solid with one hole. It treats the hole as a charge in a layered dielectric (after Komsa and Pasquarello, Phys. Rev. Lett. 110, 095505, 2013), whose permittivity is the slab's own answer to a field in r²SCAN. With a hole the bands' fillings are held, with few or no empty bands, so VASP's warnings of too few bands and of their order are expected. The energy is minimised until a step gains under 3 meV, or for at most 16 steps (twice, if those still gain over 30), in PBEsol from the ground state's orbitals, and then in each other functional from the last one's. That aims at the state which grows out of the ground state, though where the hole pulls an empty level down, electrons can drift into it. Charges are Bader's, from critic2, and count the hole's own. They're only a rough guide to a shift, since a hole makes its atom's basin swell, and the border between two atoms of one element moves easily. So a species' gain of Bader electrons overstates what the hole draws from the slab, most of all where its atom is bonded to the surface. A bond here is a distance within about 0.4 Å of the sum of two covalent radii.", "scale": "The calculation gives only differences, so each functional is made to match one measured line of each element, which no shift depends on: Zr 3d5/2 at 178.8 eV from the Fermi level in zirconium (as given by the X-Ray Data Booklet), with HSE06 made to match r²SCAN on ZrCl4 gas instead; Cl 2p3/2 at 207.39 eV in HCl gas (as given by Beach, 1985); Si 2p3/2 at 107.1 eV in SiH4 gas (our estimate from the 107.3 eV that Ozaki et al., 2016 give for Si 2p, which we take for the doublet's centre); O 1s at 539.9 eV in H2O gas (as given by Ozaki et al., 2016). ", "known_errors": "Our lab check was on OH, water and small molecules on oxides, half of them on TiO₂. r²SCAN missed 14 measured shifts between two lines of one element in one sample by 0.30 eV on average, or 11% of their mean size (HSE06 by 0.31 eV and PBEsol by 0.29 eV), and by 1.1 at most, and had the right sign in 14 of the 14 of 0.2 eV or more. It missed 4 distances between lines of unlike elements by 0.34 eV on average, or 0.16% (HSE06 by 0.26 eV and PBEsol by 0.53 eV), and by 0.5 at most. That met our own marks. It had no case like this one, with such a species on this sort of substrate, so these values' errors may be larger. A transition metal's own line in a compound is less sure: r²SCAN missed 6 measured shifts of Ti, Cr, Fe and Co between gases by 0.45 eV on average, or 18% (HSE06 by 0.30 eV). The scale of Zr is set in a metallic crystal, and carries over to other materials less well. On such scales r²SCAN's binding energies of gases were off from measurements by -0.1 to +0.1 eV for Sn, -1.2 to -0.3 eV for Ti, -1.1 to -0.3 eV for Cr, +0.3 to +0.4 eV for Fe and +0.2 to +0.9 eV for Co (at most 0.3%), and no other element was tested. A distance between such a line and another element's has that error too, and shifts between like compounds should be surer. On the molecules by which we chose the PAW files, r²SCAN's shifts differed on average from those of all-electron PySCF, whose whole core relaxes, by 0.05 eV for Zr (2%; 4 molecules; 0.05 eV in the final-state part alone), 0.09 eV for Cl (3%; 7 molecules; 0.03 eV in the final-state part alone), 0.18 eV for Si (7%; 6 molecules; 0.11 eV in the final-state part alone) and 0.03 eV for O (2%; 8 molecules; 0.05 eV in the final-state part alone). In tests on a few insulators and semiconductors, a line moved by 0.03 eV on average and 0.16 at most with the holes twice as far apart, at the same coverage (21 holes, in PBEsol); by 0.03 eV on average and 0.10 at most with a thicker slab (9 holes, in PBEsol); by 0.01 eV on average and 0.08 at most with a finer k-mesh (15 holes, in PBEsol); by 0.03 eV on average and 0.13 at most with a cutoff of 600 eV and exact projectors (9 holes, in r²SCAN). Between our thin slabs of one compound, the distance of the substrate's own lines from each other varies by up to about 0.4 eV (0.7 in SrTiO₃). No shift of a surface species from a free molecule was checked against measurements, and such a one also has the error of the face's vacuum level. The lines are for this coverage, and include the field of the species in the other cells. In three PBEsol tests outside metals, a quarter of the coverage moved a line by 0.14 to 0.37 eV, or 14 to 27% of the species' change to the vacuum level. A line also depends on its structure: bonds 0.02 Å shorter moved one molecule's Hf 4f by 0.22 eV.", "substrate": {"about": "Its own lines are of a hole on one atom near the clean slab's middle, which is only 5 Å under its outermost atoms, moved by their initial-state shifts to the mean of that element's atoms there.", "binding_energy_eV": {"Si 2p3/2": {"r²SCAN": 108.81, "HSE06": 108.85, "PBEsol": 108.57}, "O 1s": {"r²SCAN": 538.17, "HSE06": 538.16, "PBEsol": 538.18}}, "standard_deviation_of_those_atoms'_levels_in_r²SCAN_eV": {"Si": 0.18, "O": 0.16}, "electronic_permittivity_in_the_slab's_middle_in_r²SCAN": 2.3, "change_of_the_vacuum_level_from_the_clean_face's_in_r²SCAN_eV": 0.02}, "lines": [{"line": "Zr 3d5/2", "atom": "Zr1", "which_is": "Zr in Cl3Zr, bonded to 3 Cl, and to O of the surface", "atoms_like_it_with_itself": 1, "bond_lengths_ang": {"Cl": [2.33, 2.34, 2.35], "surface O": [1.92]}, "height_over_the_clean_face's_outermost_heavy_atom_ang": 0.9, "binding_energy_eV": {"r²SCAN": 188.51, "HSE06": 188.53, "PBEsol": 188.1}, "shifts": [{"from": "free ZrCl4's Zr bonded to 4 Cl", "eV": {"r²SCAN": -0.84, "HSE06": -0.82, "PBEsol": -0.86}, "initial-state_part_in_r²SCAN_eV": -0.3, "final-state_part_in_r²SCAN_eV": -0.54}], "in_r²SCAN": {"bader_charge_without_and_with_the_hole_e": [2.41, 2.38], "species'_gain_of_bader_electrons_with_the_hole": 0.28, "correction_for_the_hole's_images_already_included_eV": 2.43}}, {"line": "Cl 2p3/2", "atom": "Cl2", "which_is": "Cl, bonded to Si of the surface", "atoms_like_it_with_itself": 1, "bond_lengths_ang": {"surface Si": [2.03]}, "height_over_the_clean_face's_outermost_heavy_atom_ang": 0.3, "binding_energy_eV": {"r²SCAN": 206.0, "HSE06": 206.01, "PBEsol": 205.96}, "shifts": [{"from": "free ZrCl4's Cl bonded to Zr", "eV": {"r²SCAN": 0.0, "HSE06": -0.01, "PBEsol": -0.05}, "initial-state_part_in_r²SCAN_eV": 0.17, "final-state_part_in_r²SCAN_eV": -0.17}], "in_r²SCAN": {"bader_charge_without_and_with_the_hole_e": [-0.76, 0.05], "species'_gain_of_bader_electrons_with_the_hole": 0.17, "correction_for_the_hole's_images_already_included_eV": 2.3}}, {"line": "Cl 2p3/2", "atom": "Cl3", "which_is": "Cl in Cl3Zr, bonded to Zr", "atoms_like_it_with_itself": 3, "bond_lengths_ang": {"Zr": [2.35]}, "height_over_the_clean_face's_outermost_heavy_atom_ang": 1.7, "binding_energy_eV": {"r²SCAN": 205.22, "HSE06": 205.26, "PBEsol": 205.21}, "shifts": [{"from": "free ZrCl4's Cl bonded to Zr", "eV": {"r²SCAN": -0.78, "HSE06": -0.77, "PBEsol": -0.8}, "initial-state_part_in_r²SCAN_eV": -0.22, "final-state_part_in_r²SCAN_eV": -0.56}], "in_r²SCAN": {"bader_charge_without_and_with_the_hole_e": [-0.61, 0.1], "species'_gain_of_bader_electrons_with_the_hole": 0.13, "correction_for_the_hole's_images_already_included_eV": 2.47}}, {"line": "Si 2p3/2", "atom": "Si4", "which_is": "surface Si bonded to 3 O, and to Cl of the species", "atoms_like_it_with_itself": 1, "bond_lengths_ang": {"O": [1.61, 1.61, 1.63], "species Cl": [2.03]}, "height_over_the_clean_face's_outermost_heavy_atom_ang": -1.5, "binding_energy_eV": {"r²SCAN": 109.17, "HSE06": 109.23, "PBEsol": 108.92}, "shifts": [{"from": "the substrate's own line", "eV": {"r²SCAN": 0.36, "HSE06": 0.38, "PBEsol": 0.34}, "initial-state_part_in_r²SCAN_eV": 0.48, "final-state_part_in_r²SCAN_eV": -0.12}], "in_r²SCAN": {"bader_charge_without_and_with_the_hole_e": [3.17, 3.24], "correction_for_the_hole's_images_already_included_eV": 2.22}}, {"line": "O 1s", "atom": "O5", "which_is": "surface O bonded to Si, and to Zr of the species", "atoms_like_it_with_itself": 1, "bond_lengths_ang": {"Si": [1.63], "species Zr": [1.92]}, "height_over_the_clean_face's_outermost_heavy_atom_ang": -0.8, "binding_energy_eV": {"r²SCAN": 537.44, "HSE06": 537.43, "PBEsol": 537.47}, "shifts": [{"from": "the substrate's own line", "eV": {"r²SCAN": -0.73, "HSE06": -0.73, "PBEsol": -0.71}, "initial-state_part_in_r²SCAN_eV": 0.06, "final-state_part_in_r²SCAN_eV": -0.79}], "in_r²SCAN": {"bader_charge_without_and_with_the_hole_e": [-1.4, -0.82], "correction_for_the_hole's_images_already_included_eV": 2.31}}], "agreement_of_the_functionals": {"shifts_whose_sign_they_agree_on": 4, "shifts_whose_sign_they_disagree_on": 0, "other_shifts_within_0.1_eV_of_zero_in_one_or_more": 1, "their_mean_span": "0.04 eV, or 6% of the shifts' mean size"}, "clean_face's_top_atoms'_binding_energies_in_r²SCAN_eV": ["O bonded to H and Si, 0.3 Å deep: 538.64", "Si bonded to 4 O, 1.1 Å deep: 109.34", "O bonded to 2 Si, 1.6 Å deep: 537.91"], "structure": {"about": "In Å, with z along the outward normal. The atoms with lines are numbered, and the rest of the species and the slab's nearest atoms follow.", "cell_ang": [[12.048, 0.0, 0.0], [-0.184, 12.041, 0.0], [0.0, 0.0, 23.0]], "atoms": ["Zr1 0.00 0.00 0.00", "Cl2 3.56 3.02 -0.62", "Cl3 -1.66 -1.45 0.80", "Si4 2.52 2.83 -2.36", "O5 -0.54 0.80 -1.65", "Cl 0.21 1.79 1.49", "Cl 2.07 -1.04 -0.25", "O 3.12 3.90 -3.41", "O 1.00 3.29 -2.09", "O 2.73 1.31 -2.90", "Si -1.71 1.72 -2.32", "O -3.10 1.04 -1.84", "O -1.49 3.27 -1.77", "O -1.64 1.59 -3.97", "H -0.52 -3.88 -0.34", "Si 2.82 4.34 -4.93", "Si 3.77 0.54 -3.91", "O 4.48 -2.54 -1.49", "H 4.16 6.06 -1.03", "Si -0.27 4.31 -2.21", "O 0.45 0.14 -4.65", "O 0.42 2.77 -4.86", "O 4.75 1.68 -4.48", "O -0.31 -3.72 -1.27", "Si -0.44 1.42 -5.05", "O 2.72 3.03 -5.88", "O 2.24 -4.29 -1.75"]}, "run_times": ["the ground state of a slab in VASP, in PBEsol and then r²SCAN and then HSE06, with its answer to a field (100 atoms): 1,066 s on 16 vCPUs (AMD EPYC).", "a core hole of a slab in VASP, in PBEsol and then r²SCAN and then HSE06, 5 runs (100 atoms): 412 to 790 s each on 16 vCPUs (AMD EPYC)."]}